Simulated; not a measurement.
{"subject": "A step of wet etching: the Zr–N bond of Zr(OH)₃–NHZr(OH)₃, attacked in water by H₃PO₄, with 3 further water molecules", "context": "The cluster is a free molecule that stands for one site of the oxidised surface of a nitride of Zr, with no lattice to hold it. A metal starts with at most four neighbours here, fewer than it has in many solids, and so may react far more easily than its film. Its levels include its uptake of water, which is taken to be fast, so they aren't like for like with a nonmetal's. It can take up only the case's own few waters, which it shares with any second metal, so it may still have too few. The etchant is met in hot phosphoric acid. Clusters and etchants are crossed systematically, so this needn't be a workable etch, and one step's rate isn't a film's etch rate.", "cluster_smiles": "[OH][Zr]([OH])([OH])[NH:2][Zr:1]([OH])([OH])[OH]", "etchant_smiles": "[OH:3]P(O)(O)=O", "numbered_atoms": "1 is the centre, 2 leaves it, and 3 or an atom like it attacks. Protons on N, O, S and halogens are free to move, so the names are of the starting forms.", "total_charge": 0, "method": {"search": "A learned potential (OrbMol-v2), with a correction for the solvent that we fitted to DFT, searched at random for the complexes, intermediates and saddles, with protons passing directly or by way of the other molecules. It kept only paths on which the named etchant breaks the named bond, though a water may bind the centre too, and which leave the cluster's other bonds whole. So an attack by another of the molecules, on another bond or on a capping group may be faster. It also left out structures with a further bridge to a metal, which can be much lower. Most of that search ran on a quicker network that we taught to copy the potential, which then refined the lowest. A second search tried more of the waters on each metal, and other ways of sharing them and their protons, at the minima and saddles of the likelier paths, and a third did so again at those that then seemed to decide the barrier. DFT converged those that seemed clearly lower, and ωB97M-V chose among them. B3LYP-D4 binds each of a metal's ligands about 10 kJ/mol more weakly than ωB97M-V. That, and its liking for H₃O⁺, were then allowed for in choosing those forms, the paths and the side wells. All structures are closed shells, so no path by way of radicals, or of the solid's own electrons and holes, was searched.", "structures_and_vibrations": "B3LYP-D4 in PySCF, in a C-PCM continuum of water with SMD's radii (but at least 2 Å for metals), then converged the lowest candidates, followed each saddle downhill to both its ends by relaxations in short steps, and gave the vibrations, by differences of its forces. Its basis is def2-SVP on H to F, and def2-TZVP on heavier atoms without the main groups' f functions, with diffuse functions on N, chalcogens and halogens. Every structure, vibration and energy here is from DFT or beyond. ", "energies": "Final energies are single points by PySCF, in the def2-TZVPD basis with density fitting, in SMD's continuum of water at 25 °C, with SMD18's radii for Br and I and at least 2 Å for each metal. Elements past Kr have def2's scalar-relativistic core potentials, and there is no other relativity, no spin–orbit coupling and no counterpoise correction. The second continuum is C-PCM, with 1.2 times the van der Waals radii (1.32 Å for H, and at least 2.4 Å for metals) and no surface tensions. The values in a vacuum are on the same structures. There most ions with two or more negative charges don't bind their last electrons, which only the basis holds in. CCSD(T) is a composite estimate of its basis limit in a vacuum, with ωB97M-V's solvation energy added: Hartree–Fock in quadruple zeta, MP2's correlation extrapolated from triple and quadruple zeta (both by PySCF), and Psi4's DLPNO-CCSD(T) less its local MP2 in triple zeta, with its normal cut-offs, but for a tight one on pairs and looser ones on triples. The bases are jun-cc-pV(n+d)Z for H, B to F and Al to Cl, cc-pwCVnZ for the d block, and aug-cc-pwCVnZ less its highest diffuse shell for the heavier p block, with core potentials from Cu on. The d block's outer cores and the heavier p block's d shells are correlated, and other cores are frozen. On 14 small reactions of ours, the local approximation was 0.014 eV (0.6% of their mean size) from canonical CCSD(T) on average, and at most 0.04 eV (3%), and bound every complex a little too weakly.", "charges_and_bond_orders": "Charges, Wiberg's bond orders (both in intrinsic atomic orbitals) and frontier levels are ωB97M-V's in SMD. Atoms are numbered by their lines in that point's own structure, and angles are in degrees.", "free_energies": "A free energy adds to each method's energy the zero-point and thermal terms of a rigid rotor and harmonic oscillator, with Grimme's free-rotor entropy for soft modes, at 1 mol/L. Each state is the lowest arrangement that was found for it, with no symmetry number or entropy of conformers, so values are for one bond. Changes of conformer and of hydrogen bonds, the moves of protons away from an intermediate's centre or within the reactants' and products' complexes, and a metal's uptake of water are all taken to be fast.", "barriers_and_rates": "The barrier is the largest rise in free energy along the path, from the separate reactants, their complex, or any intermediate that is reached before that rise's top. B3LYP-D4, with estimated thermal terms, judges which minima off the path are so reached. But where such a minimum seemed deep enough to raise the barrier, and its way in lay within about 30 kJ/mol of that top, ωB97M-V at 25 °C settles it for all methods. Every method's barrier is along the path that is lowest by ωB97M-V, which needn't be its own lowest. Rates are Eyring's, with no tunnelling or recrossing. The continuum is that of pure water at 25 °C at every temperature, which is a rough stand-in for a hot or concentrated bath, and its own entropy is counted in the energy. Bringing molecules together costs a gas's entropy here, so a barrier from the separate reactants probably grows too fast with temperature, by roughly 15 kJ/mol in 100 K, and these rates give no reliable activation energy."}, "known_errors": "These calculations missed their check against measurements, in every method. On 31 measured rates of molecules in water, ωB97M-V's barriers are 13 kJ/mol (17%) off on average, which is over a hundredfold in rate. It orders 49 of 53 clearly different pairs of molecules' rates rightly, but its differences are about as far off as the measured ones are large. Against 19 etch rates of Si, Ge and their compounds, each taken as one site's barrier, it's 27 kJ/mol (30%) off, and orders only 16 of 21 clear pairs rightly, so it doesn't predict selectivities. Its 22 activation energies are 30 kJ/mol (51%) too low on average. No molecule tested an oxidation, fluoride's attack on Si, or any bond of Si or Ge but Si–O, and nothing tested HfO₂, ZrO₂, a low-k film or any III–V compound but AlN. For metals, ωB97M-V's barriers are 15 kJ/mol (29%) too low on average for eight exchanges on dissolved Al and Ga. Against nine etch rates of metals' oxides they are 44 (54%) too low, and order only 8 of 14 clear pairs rightly. In our own tests, three new searches in place of the one, with an earlier and less thorough way of following them up, moved 102 barriers by 4 kJ/mol (6%) on average, 13 of them by over 10, and by at most 26. Converging and vibrating the structures again in a triple-zeta basis on every atom moved 21 smaller cases' barriers by 1.2 kJ/mol (1.4%) on average, and by at most 4. The forces leave out the grid's response. Adding it, on a finer grid, moved 34 structures' free energies by 0.3 kJ/mol on average (0.4% of a typical barrier), and by at most 3.", "separate_reactants": {"about": "The zero of every level is the cluster alone at 1 mol/L, and the etchant together with its waters at 1 mol/L, each in the continuum. The cluster's form has NH₂(Zr)(Zr) and O(Zr) in place of the named form's NH(Zr)(Zr) and OH(Zr), since none was found that is clearly lower by ωB97M-V. Its metal has taken up no more water there, so the other levels include any that it then binds.", "cluster": {"centre": "Zr6", "centre's_charge": 1.72, "centre's_neighbours": [{"atoms": "Zr6–N5", "group": "NH₂(Zr), which leaves", "length_ang": 2.279, "bond_order": 0.47, "charge": -0.98, "hydrogen_bonds_accepted": 0}, {"atoms": "Zr6–O7", "group": "OH", "length_ang": 2.017, "bond_order": 0.82, "charge": -0.89, "hydrogen_bonds_accepted": 0, "angle_from_the_leaving_atom": 110}, {"atoms": "Zr6–O8", "group": "O", "length_ang": 1.844, "bond_order": 1.51, "charge": -0.93, "hydrogen_bonds_accepted": 1, "angle_from_the_leaving_atom": 101}, {"atoms": "Zr6–O9", "group": "OH", "length_ang": 2.02, "bond_order": 0.82, "charge": -0.89, "hydrogen_bonds_accepted": 0, "angle_from_the_leaving_atom": 112}], "highest_filled_eV": -10.32, "lowest_empty_eV": 0.493}, "etchant_with_its_waters": {"molecules": "H₃PO₄ + 3 H₂O", "highest_filled_eV": -11.023, "imaginary_modes_counted_as_real_per_cm": ["14i"]}}, "mechanism": "binding first: the metal takes a new group, beside its waters or in place of one, and the bond breaks afterwards", "lowest_path_found": [{"point": "the reactants' complex", "molecules": "Zr₂H₁₄NO₉⁺ + H₂PO₄⁻", "free_energy_at_25_C_kJ_per_mol": {"ωB97M-V": -155.8, "PBE0-D3(BJ)": -140.7, "r²SCAN-D4": -151.0, "LC-ωPBE-D3(BJ)": -159.2, "ωB97M-V in C-PCM": -185.2}, "energy_without_thermal_terms_by_ωB97M-V_kJ_per_mol": -234.1, "centre": "Zr6", "centre's_charge": 1.83, "centre's_neighbours": [{"atoms": "Zr6–N5", "group": "NH₂(Zr), which leaves", "length_ang": 2.179, "bond_order": 0.64, "charge": -0.97, "hydrogen_bonds_accepted": 0}, {"atoms": "Zr6–O7", "group": "OH", "length_ang": 2.028, "bond_order": 0.73, "charge": -0.8, "hydrogen_bonds_accepted": 2, "angle_from_the_leaving_atom": 112}, {"atoms": "Zr6–O8", "group": "OH", "length_ang": 2.027, "bond_order": 0.78, "charge": -0.81, "hydrogen_bonds_accepted": 1, "angle_from_the_leaving_atom": 90}, {"atoms": "Zr6–O9", "group": "OH₂", "length_ang": 2.286, "bond_order": 0.34, "charge": -0.73, "hydrogen_bonds_accepted": 0, "angle_from_the_leaving_atom": 80}, {"atoms": "Zr6–O15", "group": "OH", "length_ang": 1.97, "bond_order": 0.96, "charge": -0.81, "hydrogen_bonds_accepted": 0, "angle_from_the_leaving_atom": 116}]}, {"point": "saddle 1", "what": "Between the two ends of its descents, Zr6–O12 forms.", "unstable_mode_per_cm": "77i", "that_mode_mostly_changes": ["Zr6–O12"], "free_energy_at_25_C_kJ_per_mol": {"ωB97M-V": -154.1, "PBE0-D3(BJ)": -137.1, "r²SCAN-D4": -151.6, "LC-ωPBE-D3(BJ)": -156.9, "ωB97M-V in C-PCM": -199.7}, "energy_without_thermal_terms_by_ωB97M-V_kJ_per_mol": -230.1, "centre": "Zr6", "centre's_charge": 1.8, "centre's_neighbours": [{"atoms": "Zr6–N5", "group": "NH₂(Zr), which leaves", "length_ang": 2.23, "bond_order": 0.54, "charge": -0.99, "hydrogen_bonds_accepted": 0}, {"atoms": "Zr6–O7", "group": "OH", "length_ang": 1.987, "bond_order": 0.9, "charge": -0.86, "hydrogen_bonds_accepted": 0, "angle_from_the_leaving_atom": 128}, {"atoms": "Zr6–O8", "group": "OH", "length_ang": 2.049, "bond_order": 0.72, "charge": -0.82, "hydrogen_bonds_accepted": 1, "angle_from_the_leaving_atom": 90}, {"atoms": "Zr6–O9", "group": "OH₂", "length_ang": 2.249, "bond_order": 0.37, "charge": -0.73, "hydrogen_bonds_accepted": 0, "angle_from_the_leaving_atom": 80}, {"atoms": "Zr6–O12", "group": "O(P)", "length_ang": 3.181, "bond_order": 0.05, "charge": -1.02, "hydrogen_bonds_accepted": 2, "angle_from_the_leaving_atom": 74}, {"atoms": "Zr6–O15", "group": "OH", "length_ang": 1.996, "bond_order": 0.9, "charge": -0.84, "hydrogen_bonds_accepted": 0, "angle_from_the_leaving_atom": 118}]}, {"point": "intermediate 1", "what": "an intermediate with the bond whole, and a new group other than water on the metal", "molecules": "Zr₂H₁₄PNO₁₂ + H₂O", "free_energy_at_25_C_kJ_per_mol": {"ωB97M-V": -193.7, "PBE0-D3(BJ)": -176.1, "r²SCAN-D4": -188.3, "LC-ωPBE-D3(BJ)": -197.7, "ωB97M-V in C-PCM": -238.0}, "energy_without_thermal_terms_by_ωB97M-V_kJ_per_mol": -269.2, "centre": "Zr6", "centre's_charge": 1.71, "centre's_neighbours": [{"atoms": "Zr6–N5", "group": "NH₂(Zr), which leaves", "length_ang": 2.294, "bond_order": 0.47, "charge": -0.96, "hydrogen_bonds_accepted": 0}, {"atoms": "Zr6–O7", "group": "OH₂", "length_ang": 2.333, "bond_order": 0.3, "charge": -0.72, "hydrogen_bonds_accepted": 0, "angle_from_the_leaving_atom": 81}, {"atoms": "Zr6–O8", "group": "OH", "length_ang": 1.978, "bond_order": 0.94, "charge": -0.82, "hydrogen_bonds_accepted": 0, "angle_from_the_leaving_atom": 90}, {"atoms": "Zr6–O9", "group": "OH", "length_ang": 1.992, "bond_order": 0.9, "charge": -0.84, "hydrogen_bonds_accepted": 0, "angle_from_the_leaving_atom": 95}, {"atoms": "Zr6–O12", "group": "O(P)", "length_ang": 2.092, "bond_order": 0.61, "charge": -0.96, "hydrogen_bonds_accepted": 0, "angle_from_the_leaving_atom": 94}, {"atoms": "Zr6–O15", "group": "OH₂", "length_ang": 2.248, "bond_order": 0.38, "charge": -0.71, "hydrogen_bonds_accepted": 0, "angle_from_the_leaving_atom": 170}], "imaginary_modes_counted_as_real_per_cm": ["12i"]}, {"point": "saddle 2", "what": "Between the two ends of its descents, Zr6–N5 breaks.", "unstable_mode_per_cm": "68i", "that_mode_mostly_changes": ["N5–Zr6"], "free_energy_at_25_C_kJ_per_mol": {"ωB97M-V": -148.1, "PBE0-D3(BJ)": -125.0, "r²SCAN-D4": -142.5, "LC-ωPBE-D3(BJ)": -145.5, "ωB97M-V in C-PCM": -188.6}, "energy_without_thermal_terms_by_ωB97M-V_kJ_per_mol": -230.5, "centre": "Zr6", "centre's_charge": 1.77, "centre's_neighbours": [{"atoms": "Zr6–N5", "group": "NH₂(Zr), which leaves", "length_ang": 3.479, "bond_order": 0.05, "charge": -0.96, "hydrogen_bonds_accepted": 0}, {"atoms": "Zr6–O4", "group": "OH₂", "length_ang": 2.258, "bond_order": 0.36, "charge": -0.7, "hydrogen_bonds_accepted": 0, "angle_from_the_leaving_atom": 72}, {"atoms": "Zr6–O7", "group": "OH", "length_ang": 1.981, "bond_order": 0.92, "charge": -0.83, "hydrogen_bonds_accepted": 0, "angle_from_the_leaving_atom": 165}, {"atoms": "Zr6–O8", "group": "OH", "length_ang": 2.036, "bond_order": 0.73, "charge": -0.84, "hydrogen_bonds_accepted": 1, "angle_from_the_leaving_atom": 73}, {"atoms": "Zr6–O10", "group": "O(P)", "length_ang": 2.09, "bond_order": 0.59, "charge": -0.96, "hydrogen_bonds_accepted": 0, "angle_from_the_leaving_atom": 96}, {"atoms": "Zr6–O15", "group": "OH", "length_ang": 1.985, "bond_order": 0.9, "charge": -0.84, "hydrogen_bonds_accepted": 0, "angle_from_the_leaving_atom": 68}]}, {"point": "the products' complex", "molecules": "ZrH₆PO₈⁻ + ZrH₁₀NO₅⁺", "free_energy_at_25_C_kJ_per_mol": {"ωB97M-V": -247.9, "PBE0-D3(BJ)": -225.9, "r²SCAN-D4": -243.3, "LC-ωPBE-D3(BJ)": -250.8, "ωB97M-V in C-PCM": -288.1}, "energy_without_thermal_terms_by_ωB97M-V_kJ_per_mol": -323.2, "centre": "Zr6", "centre's_charge": 1.81, "centre's_neighbours": [{"atoms": "Zr6–N5", "group": "NH₃(Zr), which leaves", "length_ang": 6.546, "bond_order": 0, "charge": -0.8, "hydrogen_bonds_accepted": 0}, {"atoms": "Zr6–O7", "group": "OH", "length_ang": 1.988, "bond_order": 0.9, "charge": -0.84, "hydrogen_bonds_accepted": 0}, {"atoms": "Zr6–O8", "group": "OH", "length_ang": 1.993, "bond_order": 0.89, "charge": -0.85, "hydrogen_bonds_accepted": 0}, {"atoms": "Zr6–O9", "group": "OH₂", "length_ang": 2.279, "bond_order": 0.33, "charge": -0.73, "hydrogen_bonds_accepted": 0}, {"atoms": "Zr6–O12", "group": "O(P)", "length_ang": 2.056, "bond_order": 0.64, "charge": -0.95, "hydrogen_bonds_accepted": 0}, {"atoms": "Zr6–O17", "group": "OH", "length_ang": 2.036, "bond_order": 0.73, "charge": -0.85, "hydrogen_bonds_accepted": 1}]}], "barrier": {"at_25_C_kJ_per_mol": {"ωB97M-V": 63.0, "PBE0-D3(BJ)": 61.5, "r²SCAN-D4": 58.2, "LC-ωPBE-D3(BJ)": 67.5, "ωB97M-V in C-PCM": 74.3}, "range_over_the_methods_kJ_per_mol": 16.1, "that_range_as_percent_of_ωB97M-V's_barrier": 26, "by_ωB97M-V_it_runs": "from intermediate 2, a side well that is reached more easily than that top, to saddle 2", "its_parts_by_ωB97M-V_kJ_per_mol": {"energy_in_a_vacuum": 53.1, "the_continuum": 8.7, "zero_point_energy": 0.1, "thermal_enthalpy": -0.9, "minus_T_times_entropy": 1.9}, "the_same_rise_by_the_structures'_B3LYP-D4_kJ_per_mol": 48.8}, "rates": [{"celsius": 25, "barrier_by_ωB97M-V_kJ_per_mol": 63.0, "log10_of_the_rate_per_second_with_1_mol_per_L_of_etchant": {"ωB97M-V": 1.8, "PBE0-D3(BJ)": 2.0, "r²SCAN-D4": 2.6, "LC-ωPBE-D3(BJ)": 1.0, "ωB97M-V in C-PCM": -0.2}}, {"celsius": 80, "barrier_by_ωB97M-V_kJ_per_mol": 63.0, "log10_of_the_rate_per_second_with_1_mol_per_L_of_etchant": {"ωB97M-V": 3.5, "PBE0-D3(BJ)": 3.8, "r²SCAN-D4": 4.2, "LC-ωPBE-D3(BJ)": 2.9, "ωB97M-V in C-PCM": 1.9}}, {"celsius": 160, "barrier_by_ωB97M-V_kJ_per_mol": 63.1, "log10_of_the_rate_per_second_with_1_mol_per_L_of_etchant": {"ωB97M-V": 5.3, "PBE0-D3(BJ)": 5.5, "r²SCAN-D4": 5.9, "LC-ωPBE-D3(BJ)": 4.8, "ωB97M-V in C-PCM": 4.0}}], "other_minima": [{"point": "intermediate 2", "what": "an intermediate with the bond whole, and a new group other than water on the metal", "molecules": "Zr₂H₁₄PNO₁₂ + H₂O", "free_energy_at_25_C_kJ_per_mol": {"ωB97M-V": -211.0, "PBE0-D3(BJ)": -186.5, "r²SCAN-D4": -200.7, "LC-ωPBE-D3(BJ)": -212.9, "ωB97M-V in C-PCM": -263.0}, "energy_without_thermal_terms_by_ωB97M-V_kJ_per_mol": -292.3, "centre": "Zr6", "centre's_charge": 1.74, "centre's_neighbours": [{"atoms": "Zr6–N5", "group": "NH₂(Zr), which leaves", "length_ang": 2.225, "bond_order": 0.54, "charge": -0.97, "hydrogen_bonds_accepted": 0}, {"atoms": "Zr6–O7", "group": "OH₂", "length_ang": 2.278, "bond_order": 0.35, "charge": -0.71, "hydrogen_bonds_accepted": 0, "angle_from_the_leaving_atom": 177}, {"atoms": "Zr6–O8", "group": "OH", "length_ang": 1.957, "bond_order": 0.99, "charge": -0.79, "hydrogen_bonds_accepted": 0, "angle_from_the_leaving_atom": 98}, {"atoms": "Zr6–O9", "group": "OH", "length_ang": 2.049, "bond_order": 0.71, "charge": -0.84, "hydrogen_bonds_accepted": 1, "angle_from_the_leaving_atom": 85}, {"atoms": "Zr6–O12", "group": "O(P)", "length_ang": 2.221, "bond_order": 0.42, "charge": -0.99, "hydrogen_bonds_accepted": 1, "angle_from_the_leaving_atom": 96}, {"atoms": "Zr6–O14", "group": "O(P)", "length_ang": 2.193, "bond_order": 0.48, "charge": -1.0, "hydrogen_bonds_accepted": 0, "angle_from_the_leaving_atom": 85}]}], "net_reaction": {"about": "That bond's reaction with the neutral reagent, between separate molecules in the continuum with no explicit water, each at 1 mol/L but for water, which is pure. The form of [OH][Zr]([OH])([OH])[NH][Zr]([OH])([OH])[OH] that is used has NH₂(Zr)(Zr) and O(Zr) in place of the named form's NH(Zr)(Zr) and OH(Zr), since none was found that is clearly lower by ωB97M-V. The form of [NH2][Zr]([OH])([OH])[OH] that is used has NH₃(Zr) and O(Zr) in place of the named form's NH₂(Zr) and OH(Zr), since none was found that is clearly lower by ωB97M-V. Against eight measured equilibria, ωB97M-V's net reactions are 28 kJ/mol (109%) too favourable for the four in which HF replaces a borate's OH, and 6 (47%) off on average for the rest.", "smiles": "O=P(O)(O)O + [OH][Zr]([OH])([OH])[NH][Zr]([OH])([OH])[OH] >> O=P(O)(O)[O][Zr]([OH])([OH])[OH] + [NH2][Zr]([OH])([OH])[OH]", "free_energy_at_25_C_kJ_per_mol": {"ωB97M-V": -98.4, "PBE0-D3(BJ)": -95.8, "r²SCAN-D4": -96.7, "LC-ωPBE-D3(BJ)": -101.1, "CCSD(T)": -102.0, "ωB97M-V in C-PCM": -92.6}, "energy_without_thermal_terms_by_ωB97M-V_kJ_per_mol": -100.1}, "other_saddles_or_held_points": {"about": "These are the structures' own B3LYP-D4 energies, with no thermal terms, above the reactants' complex. None is on the paths above.", "list": [{"between": ["intermediate 2", "intermediate 1"], "is_a_saddle": true, "energy_kJ_per_mol": 5.3, "changing_bonds_ang": ["Zr–O 2.67"]}, {"between": ["the products' complex", "intermediate 2"], "is_a_saddle": false, "energy_kJ_per_mol": 35.1, "changing_bonds_ang": ["N–Zr 3.84"]}]}, "starts_in_the_search": 10437, "series": ["M(OH)₃–NHM(OH)₃, in which what changes is the element M", "Zr(OH)₃–NHZr(OH)₃ with each etchant"], "structures_ang": {"the separate cluster": ["O -0.404 -3.566 0.684", "Zr -0.203 -1.838 -0.260", "O 1.083 -1.861 -1.751", "O -1.962 -1.108 -0.717", "N 0.526 -0.231 1.050", "Zr 0.048 1.862 0.284", "O 1.466 2.462 -1.020", "O -1.546 1.562 -0.593", "O -0.195 3.187 1.789", "H 0.190 -4.330 0.630", "H 1.026 -1.439 -2.622", "H 0.091 -0.322 1.978", "H 1.539 -0.306 1.209", "H 1.348 2.499 -1.980", "H -1.959 -0.107 -0.762", "H -1.048 3.538 2.081"], "the reactants' complex": ["O 0.559 2.857 2.559", "Zr 0.815 1.997 0.780", "O 1.151 3.649 -0.266", "O -1.408 2.115 0.294", "N 0.821 0.800 -1.261", "Zr 0.804 -1.377 -1.344", "O 0.314 -2.207 0.440", "O -1.079 -1.348 -2.092", "O 2.859 -1.015 -0.412", "O -4.601 -1.434 1.299", "P -3.227 -1.110 0.817", "O -2.558 0.105 1.450", "O -2.297 -2.391 1.058", "O -3.275 -0.912 -0.765", "O 1.773 -2.203 -2.847", "O 2.683 1.168 0.965", "O 0.043 0.106 1.818", "H 0.270 2.573 3.436", "H 1.217 3.928 -1.188", "H -1.978 1.358 0.643", "H 0.048 1.175 -1.819", "H 0.803 -2.943 0.841", "H -1.296 -1.275 -3.034", "H 2.900 -0.182 0.171", "H -0.957 0.054 1.819", "H 0.309 -0.772 1.451", "H -1.331 -2.291 0.822", "H 2.316 -3.004 -2.868", "H -1.697 2.310 -0.610", "H 1.676 1.148 -1.712", "H 3.125 1.148 1.827", "H -2.401 -1.052 -1.258", "H 3.617 -0.977 -1.016"], "saddle 1": ["O 1.045 2.536 2.912", "Zr 0.963 1.928 1.004", "O 1.239 3.662 0.062", "O -1.246 2.381 0.690", "N 0.680 0.566 -0.849", "Zr 0.964 -1.619 -1.197", "O 0.327 -3.136 -0.083", "O -0.576 -1.615 -2.549", "O 2.766 -1.195 0.080", "O -3.018 0.657 -0.053", "P -2.851 -0.836 -0.054", "O -1.618 -1.369 0.644", "O -4.183 -1.413 0.632", "O -2.921 -1.443 -1.515", "O 2.344 -2.197 -2.518", "O 2.893 1.214 0.880", "O 0.013 0.109 1.937", "H 0.909 2.081 3.754", "H 0.647 4.349 -0.273", "H -1.927 1.681 0.418", "H -0.262 0.780 -1.192", "H -0.487 -2.865 0.391", "H -0.545 -1.123 -3.382", "H 2.921 -0.244 0.428", "H -0.314 0.200 2.845", "H -0.655 -0.472 1.438", "H -4.204 -2.381 0.709", "H 2.100 -2.736 -3.285", "H -1.457 3.183 0.189", "H 1.307 1.016 -1.530", "H 3.526 1.399 1.589", "H -2.003 -1.521 -1.963", "H 3.624 -1.576 -0.158"], "intermediate 1": ["O -0.549 -2.795 1.586", "Zr -1.122 -2.575 -0.364", "O -2.724 -3.616 -0.908", "O 0.323 -3.581 -1.193", "N -0.661 -0.827 -1.677", "Zr 0.944 0.736 -1.184", "O -0.948 1.974 -0.611", "O 2.353 -0.588 -1.600", "O 0.807 1.673 -2.936", "O 0.608 1.717 3.062", "P -0.011 0.656 2.190", "O 0.809 0.413 0.879", "O -1.463 0.935 1.777", "O 0.049 -0.710 3.007", "O 2.221 2.470 -0.538", "O -2.539 -1.074 0.566", "O 2.406 3.280 1.922", "H 0.086 -3.494 1.803", "H -2.714 -4.398 -1.479", "H 1.128 -3.851 -1.647", "H -0.396 -1.220 -2.588", "H -1.682 2.069 -1.237", "H 2.642 -1.425 -1.210", "H 0.406 2.488 -3.265", "H 1.718 2.718 2.388", "H 2.100 4.195 2.017", "H -1.329 1.674 0.264", "H 2.301 2.814 0.413", "H 2.400 3.206 -1.142", "H -1.536 -0.320 -1.843", "H -3.273 -0.745 0.024", "H -0.203 -1.529 2.463", "H -2.152 -0.270 1.061"], "saddle 2": ["O 3.976 -0.353 1.039", "Zr 2.300 -0.326 -0.089", "O 2.442 1.969 -0.144", "O -1.996 -0.605 1.634", "N 1.045 -1.895 0.405", "Zr -2.198 -1.088 -0.562", "O -4.103 -1.127 -1.105", "O -1.071 -1.218 -2.253", "O 1.317 0.453 1.898", "O -1.903 0.981 -0.576", "P -1.219 2.179 0.137", "O -2.322 3.347 0.230", "O -0.042 2.670 -0.681", "O -0.919 1.812 1.580", "O -2.055 -2.966 0.065", "O 0.967 0.409 -1.790", "O 3.248 -1.303 -1.548", "H 4.027 -0.114 1.975", "H 1.542 2.399 -0.255", "H -1.596 -1.245 2.243", "H 0.992 -2.763 -0.130", "H -4.541 -0.395 -1.566", "H -0.788 -2.085 -2.579", "H 1.120 -0.210 2.577", "H 0.488 1.008 1.806", "H 2.928 -1.532 -2.432", "H 2.854 2.372 0.636", "H -1.549 -3.477 0.709", "H -2.541 3.749 -0.627", "H 0.437 -1.973 1.218", "H 0.235 -0.232 -2.035", "H -1.589 0.293 1.809", "H 0.514 1.265 -1.589"], "the products' complex": ["O -1.474 -0.474 -1.299", "Zr -0.103 -1.960 -0.984", "O 1.124 -0.691 0.418", "O 1.266 -1.466 -2.344", "N 1.164 -3.618 0.151", "Zr 0.562 2.888 -0.250", "O 0.567 4.520 -1.384", "O 1.424 3.686 1.360", "O -0.503 1.818 -1.957", "O -2.198 1.920 3.003", "P -1.418 1.119 1.837", "O -1.095 2.191 0.747", "O -2.423 0.114 1.316", "O -0.140 0.529 2.390", "O -0.958 -3.496 -1.894", "O -1.262 -2.220 0.995", "O 2.065 1.577 -0.666", "H -0.882 0.892 -1.753", "H 1.552 0.094 -0.028", "H 1.886 -0.724 -2.293", "H 1.860 -4.048 -0.465", "H 0.666 -0.299 1.222", "H 1.635 3.348 2.240", "H -0.057 1.763 -2.816", "H 0.580 -4.382 0.504", "H 2.949 1.755 -0.312", "H -1.648 2.587 3.447", "H 1.674 -3.241 0.954", "H -0.972 -4.461 -1.925", "H -2.019 -0.196 -0.533", "H -1.877 -2.968 1.035", "H -0.161 4.834 -1.940", "H -1.785 -1.389 1.222"], "intermediate 2": ["O 1.378 3.356 -2.247", "Zr 1.028 2.492 -0.481", "O 2.066 3.834 0.575", "O 2.842 1.152 -0.150", "N 0.560 0.527 -1.575", "Zr 0.090 -1.426 -0.618", "O -0.440 -3.361 0.461", "O 0.309 -2.560 -2.198", "O 1.930 -1.253 0.265", "O -3.452 -1.095 1.205", "P -2.334 -0.374 0.518", "O -0.922 -0.589 1.173", "O -2.676 1.164 0.514", "O -2.008 -0.866 -0.924", "O -0.986 2.887 -0.352", "O 0.498 1.574 1.589", "O -2.542 -3.496 2.033", "H 1.059 3.097 -3.123", "H 2.852 3.858 1.136", "H 3.464 1.441 0.536", "H -0.210 0.771 -2.207", "H -1.216 -3.438 1.102", "H 0.004 -3.304 -2.733", "H 2.585 -1.963 0.184", "H 1.367 0.362 -2.186", "H 1.263 1.365 2.146", "H -0.417 -4.180 -0.058", "H -1.972 1.818 0.150", "H -1.398 3.332 -1.108", "H 2.597 0.191 0.055", "H -0.049 0.740 1.537", "H -2.950 -2.618 1.804", "H -2.321 -3.440 2.975"]}, "run_times": ["search by a learned potential (OrbMol-v2) plus a model of solvation (33 atoms): 1,107 s on 32 vCPUs (AMD EPYC).", "convergence of saddles, with the descents to their ends, by B3LYP-D4 in C-PCM water, in PySCF, 8 runs (33 atoms): 960 to 3,943 s each on 16 vCPUs (AMD EPYC).", "relaxation of the lowest candidates by B3LYP-D4 in C-PCM water, in PySCF, 7 runs (33 atoms): 473 to 2,141 s each on 16 vCPUs (AMD EPYC).", "search by a learned potential (OrbMol-v2) plus a model of solvation, 11 runs (10 to 33 atoms): 28 to 1,868 s each on 16 vCPUs (AMD EPYC, Intel Xeon).", "vibrations by B3LYP-D4 in C-PCM water, in PySCF, 16 runs (33 atoms): 756 to 1,128 s each on 32 vCPUs (AMD EPYC, Intel Xeon).", "def2-TZVPD single points in PySCF, in four functionals in SMD water, and in ωB97M-V also in C-PCM and a vacuum, 12 runs (33 atoms): 1,478 to 2,061 s each on 8 vCPUs (AMD EPYC, Intel Xeon).", "relaxation of the lowest candidates by B3LYP-D4 in C-PCM water, in PySCF, 3 runs (14 to 16 atoms): 240 to 1,975 s each on 8 vCPUs (AMD EPYC).", "vibrations by B3LYP-D4 in C-PCM water, in PySCF, 5 runs (14 to 17 atoms): 203 to 450 s each on 16 vCPUs (AMD EPYC, Intel Xeon).", "def2-TZVPD single points in PySCF, in four functionals in SMD water, and in ωB97M-V also in C-PCM and a vacuum, 7 runs (8 to 17 atoms): 139 to 587 s each on 4 vCPUs (AMD EPYC, Intel Xeon).", "relaxation of the lowest candidates by B3LYP-D4 in C-PCM water, in PySCF, 4 runs (8 to 17 atoms): 66 to 276 s each on 4 vCPUs (AMD EPYC, Intel Xeon).", "search by a learned potential (OrbMol-v2) plus a model of solvation, 2 runs (8 to 10 atoms): 161 to 226 s each on 4 vCPUs (AMD EPYC).", "vibrations by B3LYP-D4 in C-PCM water, in PySCF, 2 runs (8 to 10 atoms): 79 to 144 s each on 4 vCPUs (AMD EPYC)."]}